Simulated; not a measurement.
{"formula": "GeF3", "space_group": "Fm-3m", "property": "orbital make-up of the electronic states", "method": {"name": "r²SCAN, with Löwdin's projections of the states", "program": "our DFT code", "known_error": "In our tests on 61 crystals, our DFT code and VASP agreed within 0.05 eV on a centre and 1 point on a share nine times in ten, but another choice of orbitals often changes a share by 10 to 60% of itself, and typically moves a centre by 0.1 eV, or by 0.3 for an early metal's d and 0.7 for a metal's p."}, "notes": ["Our DFT code projects the states on free atoms' orbitals, made orthogonal by Löwdin's method, and our own script averages over energy, so counts and shares are approximate.", "A shell's centre is the mean energy of the middle 80% of its filled states, over all its element's atoms, and its marks are the means around their 10% and 90% points. Its count includes its share of the bonds, so a formally empty shell has one too.", "What a shell has below the lowest energy that is counted, as in the 2s bands of N, O and F, is left out, so its count can be short.", "Energies are from the valence-band top, and states are counted down to −12 eV, or −17 for Ge 4s. A shell may have gaps between its marks, so its centre is a mean and needn't be a level. Weight in a distant band can pull a mark far out, and the centre too.", "The shares of the highest filled and the lowest empty state are means over any states that are degenerate with them. Those within 0.3 eV can differ, since a flatter band nearby can outweigh that state.", "The rest of the states lies in shells that aren't named, such as most elements' outer s, or in no orbital, as between the atoms.", "The remaining notes are on the crystal's structure and ground state.", "The gap of a halide in r²SCAN is typically 25 to 35% too narrow, by our tests."], "caution": "The crystal's structure or ground state is in some doubt; see the notes after the results.", "values": {"filled_shells": {"Ge 4s": {"electrons_per_atom": 1.2, "centre_eV": -4.73, "lower_mark_eV": -9.1, "upper_mark_eV": -0.2}, "Ge 4p": {"electrons_per_atom": 0.7, "centre_eV": -5.28, "lower_mark_eV": -6.9, "upper_mark_eV": -3.2}, "F 2p": {"electrons_per_atom": 5.6, "centre_eV": -3.55, "lower_mark_eV": -6.6, "upper_mark_eV": -2.2}}, "shares_within_0.3_eV_of_the_valence_band_top_percent": {"Ge 4s": 48, "F 2p": 46, "Ge 4p": 2, "the rest": 4}, "shares_within_0.3_eV_of_the_conduction_band_bottom_percent": {"Ge 4p": 51, "Ge 4s": 25, "F 2p": 9, "the rest": 15}, "shares_of_the_highest_filled_state_percent": {"Ge 4s": 49, "F 2p": 48, "the rest": 3}, "shares_of_the_lowest_empty_state_percent": {"Ge 4p": 51, "Ge 4s": 25, "F 2p": 8, "the rest": 16}}, "structure": {"cell": {"a": 8.053}, "sites": [["Ge", "4a", 0, 0, 0], ["Ge", "4b", 0.5, 0.5, 0.5], ["F", "24e", 0.2241, 0, 0]], "relaxed_in": "r²SCAN", "starting_structure": "a calculated one, made by putting other elements into a structure from the Materials Project or the Crystallography Open Database and relaxing it with the learned potential PET-OMat"}, "ground_state": {"method": "r²SCAN", "program": "our DFT code", "energy_above_hull_meV_per_atom": 34, "magnetic_order": "none"}, "notes_on_the_results": {"notes": ["The remaining notes are on the crystal's structure and ground state.", "Only estimates put some other structures of this formula higher, so one may still be lower. They rest partly on a stored DFT result in our DFT code's r²SCAN+rVV10, shifted by a fit to the scale of our DFT code's r²SCAN, and partly on a structure that a learned potential relaxed, and DFT didn't."]}, "run_times": {"this_property": ["Our DFT code, r²SCAN single point with density of states (8 atoms, 6×6×6 k-mesh, 12×12×12 k-mesh for the density of states): 9 s on 4 vCPUs (AMD EPYC)."]}}